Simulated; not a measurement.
{"property": "binding of a point defect to a dislocation", "host": "GaP", "host_structure": "zinc-blende", "dislocation": "30° Shockley partial", "burgers_vector": "1/6⟨112⟩, 2.23 Å long", "line": "⟨110⟩", "glide_plane": "{111}", "core": "Ga core", "form": "glide set, with its core atoms paired along the line", "defect": "O in place of P", "series": ["Substitutes for P, and its vacancy, at the 30° Shockley partial (Ga core) in GaP, by defect", "O in place of P at the dislocations of GaP, by dislocation"], "definition": "The defect's energy in the perfect crystal less that at its best place found at the core, each over the same cell without it, so that a positive value means attraction. The defect is defined by the atoms added and removed, and may take any shape. The main value has the Fermi level at the middle of each method's own gap, and on each side the charge that HSE06 makes stable there, among those found. The cores' own bands keep their filling.", "cell": "A periodic cell of 576 atoms, 15.4 Å long along the line, has two straight dislocations of opposite sign, joined by a ribbon of intrinsic stacking fault. Each lies 19 Å from the nearest other, and the cell was strained to cancel its mean stress, except along the line. The two cores are chemically unlike, and can carry opposite charges, which shifts each one's electrostatic potential. One dislocation takes the defect.", "method": "Plane-wave PAW DFT in our DFT code, at 0 K, with no vibrations or spin–orbit coupling. Every run has a cutoff of 330 eV (the middle of its fade, and below the program's default for many elements) and Gaussian smearing of 0.01 eV. r²SCAN relaxed the structures, at its own lattice. The values in HSE06 and a dielectric-dependent r²SCAN hybrid (10.7% exact exchange, which is 1/ε∞ in r²SCAN) are single points on those. Each supercell's energy follows our DFT code's search for lower electronic states, magnetic ones included. The reference is a perfect supercell of 576 atoms with the same length along the line. Forces are under 0.02 eV/Å, at the k-point (¼, ¼, ¼). Charged cells have Kumagai and Oba's correction, with r²SCAN's static permittivity (a mean of 11.4), and the two cells are aligned by the potential at the atoms farthest from the cores. A charge counts only where our own test finds its carriers bound to the defect, and not spread through the cell or along a core. A carrier that only a hybrid's own relaxation would trap is missed.", "search": "At the core the learned potential PET-MAD made 68 relaxations, from unlike sites and from random leaps. At each charge of the main search another learned potential relaxed 48 starts. DFT relaxed 20 structures: the lowest of those and some sites picked for their strain or bonding, and at other charges its own lowest and some with a bond opened. The perfect crystal was searched likewise, with 14 in DFT.", "known_errors": "This kind of calculation missed its small check against measurements. In Si, r²SCAN binds neutral O 44% and neutral B 90% more strongly than measured, and neutral Au 53% more weakly, though measurements average over sites. A weaker check of sites, mostly against images of nitride alloys, passed with 9 of 10: in eight cases in GaN, AlN and diamond (four from one experiment) r²SCAN puts the solute on the observed side of the core, as its size alone would, and in GaN it picks the dislocation that gathers more Al, but not the one that gathers more Mg. Binding energies in other hosts, and the charge levels, are unchecked. In 15 repeats, a cell with 1.8 times the atoms changed r²SCAN's binding by 0.025 eV (3%) on average, and by up to 0.08 eV (20%) for a charged dopant in GaAs. In 5, a longer line changed it by 0.016 eV (1%) on average. In 29 random cases, two searches from different seeds, one twice as wide and neither with exchanges of atoms, gave main values within 0.05 eV in 25. For a vacancy and an interstitial in SiC they differed by 0.6 and 0.7 eV (19 and 66%). In 6 cases the energy at some charge differed by over 0.1 eV, so the other charges and the levels are less sure. On 67 bindings in 14 semiconductors, r²SCAN in VASP differed by 0.024 eV (2%) on average, and at most by 0.18 eV (43%), for Cu in InP. That leaves out five in which VASP ended in another spin state, and those in which it gave no value. In 58 tests of r²SCAN, PBEsol and RPBE on small cells, these settings gave forces within 0.5% of those at 600 eV with the default cores.", "doubts": ["A charged defect's binding here includes the electrostatic potential of a charged line, which depends on the distance to the other core, and in a real crystal on its screening."], "charge": {"at_the_core": 1, "in_the_perfect_crystal": 1}, "binding_energy_eV": {"r²SCAN": 0.86, "HSE06": 0.88, "dielectric-dependent r²SCAN hybrid": 0.91}, "agreement": "All find attraction. They span 0.05 eV, or 6% of their mean size.", "by_charge": {"+1": {"r²SCAN at the core": "3 Ga at 1.94–2.03 Å, 0.0 μB", "r²SCAN in the perfect crystal": "3 Ga at 2.02 Å, 0.0 μB", "binding_eV": {"r²SCAN": 0.86, "HSE06": 0.88}}, "0": {"r²SCAN at the core": "3 Ga at 1.93–2.00 Å, 1.0 μB", "r²SCAN in the perfect crystal": "3 Ga at 1.99 Å, 1.0 μB", "binding_eV": {"r²SCAN": 0.72, "HSE06": 0.73}}, "−1": {"r²SCAN at the core": "3 Ga at 1.86–2.06 Å, 0.0 μB", "r²SCAN in the perfect crystal": "3 Ga at 1.91–2.09 Å, 0.0 μB", "binding_eV": {"r²SCAN": 0.79, "HSE06": 0.8}}, "−3": {"r²SCAN at the core": "changes the other dislocation's bonds, probably by passing carriers to it", "r²SCAN in the perfect crystal": "leaves electrons in a band"}}, "charge_levels": {"about": "Transitions between the charges that count, in eV above the perfect crystal's valence edge, so with no shallow, hydrogen-like ones. HSE06 has only the charges that r²SCAN makes stable, or nearly so, in or near its gap, at the core or in the crystal. The core's are given only within the window in which the clean core stays neutral, as judged by the clean array's bands and by opening a bond to trap two carriers.", "r²SCAN": {"crystal's_gap": 1.85, "in_the_perfect_crystal": {"+1/0": 1.05, "0/−1": 1.2}, "window": [0.42, 1.47], "at_the_core": {"+1/−1": 1.16}, "binding_eV_with_the_Fermi_level_at_the_window's_ends": [0.86, 0.79]}, "HSE06": {"crystal's_gap": 2.23, "in_the_perfect_crystal": {"+1/0": 1.39, "0/−1": 1.48}, "window": [0.71, 1.96], "at_the_core": {"+1/−1": 1.47}, "binding_eV_with_the_Fermi_level_at_the_window's_ends": [0.88, 0.8]}}, "by_place": {"about": "r²SCAN's binding at each unlike place that it relaxed, with the charge +1 there and in the perfect crystal.", "columns": ["x from the core's middle (Å)", "y", "the clean site's volume (% over the crystal's)", "nearest atoms", "binding (eV)"], "rows": [[0.3, 3.0, -0.3, "3 Ga at 1.94–2.03 Å", 0.86], [0.3, 2.9, -0.7, "3 Ga at 1.95–2.04 Å", 0.84], [2.3, 0.2, 0.2, "3 Ga at 1.96–2.01 Å", 0.76], [-0.8, 6.0, -2.5, "3 Ga at 1.98–2.00 Å", 0.51], [-0.2, -3.6, 4.5, "3 Ga at 1.97–2.03 Å", 0.39], [2.5, -0.4, 8.5, "3 Ga at 1.97–2.08 Å", 0.21], [8.7, -9.9, 0.0, "3 Ga at 2.01–2.02 Å", 0.02, "between the dislocations"], [1.8, 0.1, 0.2, "2 Ga at 1.77–1.86 Å", -0.22]]}, "structures_in_r²SCAN": {"about": "Of the main states. Atoms are given in Å from the guest, with z along the line, and at the core y normal to {111}. The crystal's nearest neighbours are 2.36 Å apart. A Löwdin charge depends on its basis, and suits only a comparison of the two places.", "clean_core": {"period_ang": 7.71, "in_7.71_ang_of_line": {"rings_of_3_4_5_or_7_atoms": {"5": 3}, "atoms_without_their_four_usual_neighbours": {"Ga bonded to 1 Ga and 3 P": 2}}, "shortest_and_longest_bonds_ang": {"Ga–P": [2.32, 2.46], "Ga–Ga": [2.48, 2.48]}, "least_and_greatest_bond_angle_deg": [88, 128]}, "at_the_core": {"ang_from_the_core's_middle": 3.0, "side": "the extra half-plane's (compressed)", "clean_site's_Voronoi_volume_percent_over_the_crystal's": -0.3, "clean_site's_neighbours": {"Ga": 4}, "electron's_potential_energy_at_the_clean_site_over_the_far_atoms'_eV": 0.41, "nearest_atoms": "3 Ga at 1.94–2.03 Å", "ang_off_its_site": 0.5, "host_atoms_that_moved_over_0.3_bonds": 0, "Lowdin_charge_e": -0.68, "moment_added_to_the_cell_muB": 0.0, "charge_correction_eV": 0.07, "atoms": ["O 0.00 0.00 0.00", "Ga 1.81 0.68 0.18", "Ga -1.15 0.77 -1.38", "Ga -0.14 -1.99 -0.36", "Ga -1.54 0.91 2.76", "P -0.23 0.06 -3.43", "P 3.03 -0.10 -1.70", "P -3.37 -0.08 -1.22", "Ga -0.26 -2.19 -2.83", "P 2.91 -0.06 2.13", "P 1.94 3.05 0.33", "P -1.30 3.11 -1.40", "P 1.83 -3.19 0.08", "P -2.05 -3.06 0.77", "Ga 1.98 0.77 -3.60", "P -1.34 3.16 2.40"]}, "in_the_perfect_crystal": {"nearest_atoms": "3 Ga at 2.02 Å", "ang_off_its_site": 0.4, "host_atoms_that_moved_over_0.3_bonds": 0, "Lowdin_charge_e": -0.67, "moment_added_to_the_cell_muB": 0.0, "charge_correction_eV": 0.07, "atoms": ["O 0.00 0.00 0.00", "Ga -1.12 0.79 1.47", "Ga -0.14 -2.00 -0.23", "Ga 1.84 0.80 -0.23", "Ga -1.48 1.05 -2.58", "P -0.15 0.11 3.52", "P 0.94 -2.98 1.63", "P 3.13 0.11 1.63", "P -1.26 3.19 1.54", "P -3.42 0.12 1.54", "P 0.90 -2.92 -2.19", "P 3.05 0.12 -2.19", "P 1.97 3.19 -0.32", "P -2.35 -2.92 -0.32", "Ga -0.17 -2.24 3.57", "Ga 3.17 -2.24 1.64", "Ga 2.06 0.91 3.57", "P -1.30 3.32 -2.26", "P -3.56 0.12 -2.26", "P -0.17 0.12 -4.22"]}}, "run_times": ["r²SCAN relaxation of the host alone in the dipole's cell, with a search for lower electronic states, in our DFT code (576 atoms): 46 s on one H200.", "a search of a defect's sites and shapes, with the learned potential PET-MAD, 2 runs (576 atoms): 263 to 287 s each on 16 vCPUs (AMD EPYC).", "r²SCAN relaxation of the defect in the dipole's cell, with a search for lower electronic states, in our DFT code, 20 runs (576 atoms): 43 to 248 s each on one H100.", "relaxations with a learned potential, and not DFT, 8 runs (576 atoms): 4 to 25 s each on one shared H100.", "r²SCAN relaxation of the host after the guest has left, in the dipole's cell, with a search for lower electronic states, in our DFT code (576 atoms): 48 s on one H100.", "HSE06 single point of the defect in the dipole's cell, with a search for lower electronic states, in our DFT code, 4 runs (576 atoms): 98 to 101 s each on one H100.", "HSE06 single point of the host alone in the dipole's cell, with a search for lower electronic states, in our DFT code (576 atoms): 86 s on one H100.", "r²SCAN relaxation of carriers that the clean core traps, in the dipole's cell, with a search for lower electronic states, in our DFT code, 2 runs (576 atoms): 43 to 76 s each on one H100.", "HSE06 single point of carriers that the clean core traps, in the dipole's cell, with a search for lower electronic states, in our DFT code (576 atoms): 87 s on one H100.", "dielectric-dependent r²SCAN hybrid single point of the defect in the dipole's cell, with a search for lower electronic states, in our DFT code (576 atoms): 124 s on one H100.", "dielectric-dependent r²SCAN hybrid single point of the host alone in the dipole's cell, with a search for lower electronic states, in our DFT code (576 atoms): 116 s on one H200.", "r²SCAN relaxation of the host alone in the perfect supercell, with a search for lower electronic states, in our DFT code (576 atoms): 35 s on one H200.", "r²SCAN relaxation of the defect in the perfect supercell, with a search for lower electronic states, in our DFT code, 14 runs (576 atoms): 41 to 104 s each on one H100.", "HSE06 single point of the defect in the perfect supercell, with a search for lower electronic states, in our DFT code, 3 runs (576 atoms): 100 to 103 s each on one H100.", "HSE06 single point of the host alone in the perfect supercell, with a search for lower electronic states, in our DFT code (576 atoms): 79 s on one H200.", "dielectric-dependent r²SCAN hybrid single point of the defect in the perfect supercell, with a search for lower electronic states, in our DFT code (576 atoms): 123 s on one H100.", "dielectric-dependent r²SCAN hybrid single point of the host alone in the perfect supercell, with a search for lower electronic states, in our DFT code (576 atoms): 112 s on one H200."]}